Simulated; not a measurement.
{"formula": "La2AuSb", "space_group": "Cmcm", "property": "relaxed structure and formation energy", "method": {"name": "r²SCAN+rVV10", "program": "our DFT code"}, "notes": ["A learned potential took the relaxation's first steps, and DFT finished it. No distortion of lower symmetry was looked for, except any that an order of spins or orbitals brings, so the crystal may be unstable against one.", "The values with spin–orbit coupling rest on a further run, with no atom moved. All the others leave it out. In our tests on six compounds, our DFT code and VASP differed by 0.01 eV per atom on average in the coupling's effect on the formation energy.", "The hull is built from a list of measured and predicted phases of these elements, in the same method. Most of those were relaxed by a learned potential and then loosely by DFT, which in a few left the potential's cell as it was.", "In our tests the cohesive energies of 22 transition metals missed by 0.4 eV per atom on average, and a compound carries its elements' errors in proportion.", "The states at the Fermi level are averaged over about 0.1 eV.", "A label such as La1 counts that element's sites, in the structure's order.", "The formation energy is relative to double hcp La, fcc Au and rhombohedral Sb.", "Our list of phases has no other structure of this formula, so none was compared."], "structure": {"cell": {"a": 4.29, "b": 24.54, "c": 4.739}, "sites": [["La", "4c", 0, 0.059, 0.25], ["La", "4c", 0, 0.3187, 0.25], ["Au", "4c", 0, 0.4594, 0.25], ["Sb", "4c", 0, 0.1871, 0.25]], "relaxed_in": "r²SCAN+rVV10", "before_relaxation": {"source": "a calculated one from the Alexandria database", "space_group": "Cmcm", "cell": {"a": 4.308, "b": 24.788, "c": 4.752}, "sites": [["La", "4c", 0, 0.0602, 0.25], ["La", "4c", 0, 0.3179, 0.25], ["Au", "4c", 0, 0.4592, 0.25], ["Sb", "4c", 0, 0.1875, 0.25]]}}, "values": {"formation_energy_eV_per_atom": -1.097, "energy_above_hull_meV_per_atom": 97, "cohesive_energy_eV_per_atom": 4.86, "band_gap_eV": 0.0, "states_at_fermi_level_per_eV_per_atom": 0.64, "unenhanced_sommerfeld_coefficient_mJ_per_K2_per_mol_of_atoms": 1.5, "density_g_per_cm3": 7.94, "volume_Å3_per_atom": 31.18, "magnetic_order": "none", "formation_energy_with_spin_orbit_eV_per_atom": -1.11, "band_gap_with_spin_orbit_eV": 0.0, "states_at_fermi_level_with_spin_orbit_per_eV_per_atom": 0.64, "dimensions_of_bonding": 3, "is_polar": false, "nearest_neighbours_Å": {"Au–Au": 3.1, "La–Sb": 3.15}, "neighbours": {"La1": "1 Sb at 3.15 Å, 6 Au (4 at 3.23 and 2 at 3.25 Å) and 2 La at 3.74 Å", "La2": "5 Sb (4 at 3.20 and 1 at 3.23 Å) and 1 Au at 3.45 Å", "Au": "2 Au at 3.10 Å and 7 La (4 at 3.23, 2 at 3.25 and 1 at 3.45 Å)", "Sb": "6 La (1 at 3.15, 4 at 3.20 and 1 at 3.23 Å) [octahedron, angles 84 to 96°]"}, "lowest_mixture_of_other_formulas": [{"formula": "LaAu", "space_group": "Cmcm", "share_of_atoms": 0.5, "formation_energy_eV_per_atom": -0.87, "structure_is_from": "the Materials Project"}, {"formula": "LaSb", "space_group": "Fm-3m", "share_of_atoms": 0.5, "formation_energy_eV_per_atom": -1.52, "structure_is_from": "the Materials Project"}], "energy_above_that_mixture_meV_per_atom": 97}, "notes_on_the_results": {"notes": ["No lower state came from starting with parallel or opposed spins."], "on_the_method": {"known_error": "On compounds with a large volume per atom in our tests, it missed measured formation enthalpies by 0.06 eV per atom and volumes by 1.7% on average. Its competing phases and elements may have used any of our builds. Put on one zero, their energies agreed within 0.13 meV per atom in nine of ten, but about one magnetic run in fifty ended in another state."}}, "run_times": {"relaxation_and_ground_state": ["The learned potential PET-MAD, first guess at the structure, which DFT may not use (8 atoms): 13 s on 4 vCPUs (AMD EPYC).", "Our DFT code, r²SCAN+rVV10 single point, 6 runs (8 atoms): from 13 s (160 k-points, light settings) to 54 s (160 k-points, spin-polarised, light settings) on 4 vCPUs, summing to 2.8 min.", "Our DFT code, r²SCAN+rVV10 single point, 5 runs: from 15 s (8 atoms, 432 k-points) to 27 s (16 atoms, 80 k-points, spin-polarised, light settings) on 16 vCPUs (AMD EPYC), summing to 99 s.", "Our DFT code, r²SCAN+rVV10 relaxation (8 atoms, 160 k-points, 5 steps): 14 s on 16 vCPUs (AMD EPYC).", "Our DFT code, r²SCAN+rVV10 single point with band energies (8 atoms, 243 k-points, bands at 182 k-points): 11 s on 16 vCPUs (AMD EPYC).", "Our DFT code, r²SCAN+rVV10 single point with density of states (8 atoms, 100 k-points, 800-point k-mesh for the density of states): 15 s on 16 vCPUs (AMD EPYC).", "Our DFT code, r²SCAN+rVV10+SOC single point with density of states (8 atoms, 100 k-points, 800-point k-mesh for the density of states): 33 s on 16 vCPUs (AMD EPYC).", "Together these used 58 vCPU-minutes."]}}